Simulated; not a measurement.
{"formula": "Sr3Cu6Ga5", "space_group": "Immm", "property": "optical response and colour of a metal", "method": {"name": "r²SCAN", "program": "dft", "known_error": "In our tests on 21 metals, its reflectance near 633 nm missed the measured one by 4 percentage points in the median, but by 19 to 28 in copper, TiN and AuAl₂, and in an earlier test by 38 in VN."}, "notes": ["The spectrum is that of independent particles, without local fields or spin–orbit coupling. The free electrons' damping isn't calculated, but taken as 0.1 eV. The transitions between bands are smeared by 0.1 eV, and their lifetimes, which would smooth peaks and dips, are left out.", "A reflectance is a flat surface's at normal incidence, and the colour is that of its mirror reflection in daylight. They and ε are means over polarisations. The film is free-standing and has that mean ε, and the sunlight is AM1.5G. The sphere is far smaller than the wavelength, and a value for a range is a mean over photon energy.", "r²SCAN puts the filled d bands of Cu too high, so any transitions from them begin too low, in a true metal by some tenths of an eV.", "The lowest plasmon is taken as the first energy at which ε₁ rises through zero with an ε₂ under 2, or under 5 if that zero is sharp. The strongest peak of energy loss can lie far higher. Over 8 eV ε₁ often grazes zero, so the plasmon can be many eV wide, and another zero could have counted. Its energy hasn't been tested against measurement."], "structure": {"cell": {"a": 4.216, "b": 10.261, "c": 12.319}, "sites": [["Sr", "2a", 0, 0, 0], ["Sr", "4i", 0, 0, 0.2964], ["Cu", "4h", 0, 0.195, 0.5], ["Cu", "8l", 0, 0.2918, 0.1104], ["Ga", "2d", 0.5, 0, 0.5], ["Ga", "8l", 0, 0.3106, 0.3228]], "relaxed_in": "r²SCAN", "starting_structure": "a calculated one from the Alexandria database"}, "values": {"unscreened_plasma_energy_of_free_electrons_eV": 4.31, "least_unscreened_plasma_energy_over_polarisations_eV": 3.8, "polarisation_of_plasmon_and_onset": "along a", "lowest_plasmon_eV": 12.15, "interband_onset_eV": null, "reflectance_percent": {"450 nm": 50, "550 nm": 61, "633 nm": 62, "650 nm": 63}, "permittivity_at_633_nm": {"ε1": -8.0, "ε2": 14}, "interband_ε2": {"0.5 eV": 115, "0.75 eV": 42, "1 eV": 29, "1.25 eV": 21, "1.5 eV": 17, "2 eV": 13, "3 eV": 8.6, "5 eV": 5.0}, "plasmonic_quality_−ε1/ε2_at_633_nm": 0.58, "colour_CIELAB": {"L*": 82, "a*": -1, "b*": 9, "C*": 9}, "sunlight_absorbed_by_an_opaque_piece_percent": 34, "daylight_through_a_10_nm_film_percent": 34, "width_of_hyperbolic_range_eV": 0.0, "absorption_of_a_small_sphere_in_water_um2_per_um3": {"400 to 700 nm": 25, "700 to 1350 nm": 5.2}, "mean_interband_ε2_from_800_to_2500_nm": 36}, "ground_state": {"method": "r²SCAN", "program": "dft", "energy_above_hull_meV_per_atom": 70, "magnetic_order": "none"}, "notes_on_the_results": {"notes": ["The free electrons' plasma energy is 4.31 eV (4.6 along a, 3.8 along b and 4.5 along c). The plasmon is given for light polarised along a, where the crystal conducts best. With the transitions between bands, the lowest plasmon lies at 12.15 eV, where that polarisation's ε₁ rises through zero and ε₂, with the free electrons' part, is 0.67.", "For light polarised along a, the ε₂ of the transitions between bands is already over 1 at 0.3 eV, the lowest energy that is looked at, so no onset is given. A clear window, in which it stays under 1 just above the plasmon, is looked for only where the plasmon lies under 5 eV.", "At 633 nm, depending on the polarisation, it reflects 61% along a, 61% along b and 64% along c, a contrast of 4 points by the unrounded values.", "The absorption of a small sphere of it in water has no strong, clear peak between 0.5 and 5 eV, but rises to 95 μm² per μm³ by 5 eV. The sphere's plasmon needs ε₁ near −3.5 and a small ε₂.", "From 4.25 eV to 4.39 eV, ε₁ is negative for one polarisation and positive for another. But to count as hyperbolic it has to be larger in size than ε₂ in both, and no such range is 0.05 eV wide. Within that stretch it comes nearest at 4.32 eV, where ε is −2.5 + 6.2i along a, 0.15 + 5.6i along b and −3.2 + 5.7i along c."]}, "run_times": {"this_property": ["r²SCAN single point with independent-particle optics (14 atoms, 288 k-points, 144-point k-mesh for the optics, 200 bands, k·p interpolation between the k-points): 51 s on 16 vCPUs (AMD EPYC)."]}}